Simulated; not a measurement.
{"formula": "InSiTe3", "space_group": "P-31m", "property": "Seebeck coefficient against doping and temperature", "of": {"carriers": "electrons"}, "method": {"name": "Boltzmann equation at a constant relaxation time, on r²SCAN's bands with spin–orbit coupling and without rVV10", "program": "The DFT code and BoltzTraP2 26.3.1", "known_error": "In our tests on 18 doped crystals with gaps under 1 eV in r²SCAN, it missed 76 measured coefficients by 24 μV/K in the median, and nine in ten by under 100."}, "notes": ["BoltzTraP2 interpolated the bands from 239 k-points that symmetry leaves distinct, and misses further points near the edges by about 2 meV.", "Each mass is that of one parabolic band with as many electrons and the same conductivity or Seebeck coefficient. Those are of the electrons alone, and count the undoped crystal's own among them.", "The values without an axis are for grains of all orientations side by side.", "While one sign of carrier conducts, the coefficient depends on how the relaxation time changes with energy, and not on its length. The second set of values has scattering in proportion to the density of states, which in doped crystals missed measurements by more, nearly always falling short, and sometimes had the wrong sign.", "The highest power factor is sought among the dopings of 10¹⁷ to 10²¹ per cm³ that give the coefficient the carriers' own sign, and leave the Fermi level within 0.5 eV of the gap.", "Doping only moves the Fermi level in the static crystal's bands, which is crude at 10²¹ per cm³. Phonon drag and polarons are left out, and whether the crystal can be so doped or so heated isn't calculated.", "The remaining notes are on the crystal's structure and ground state.", "Without spin–orbit coupling, a narrow gap in r²SCAN+rVV10 of a compound of Sb, Te, Hg or Tl can be too wide as well as too narrow.", "With spin–orbit coupling a gap in r²SCAN+rVV10 is usually too narrow, so it needn't be nearer the real one than the gap without."], "caution": "Some of these results are doubtful; see the notes after them.", "structure": {"cell": {"a": 7.077, "c": 7.213}, "sites": [["In", "2c", "1/3", "2/3", 0], ["Si", "2e", 0, 0, 0.1602], ["Te", "6k", 0.3388, 0, 0.2626]], "relaxed_in": "r²SCAN+rVV10", "starting_structure": "a calculated one from the Materials Project"}, "values": {"net_doping_per_cm3": [1e+18, 1e+19, 1e+20, 1e+21], "seebeck_coefficient_microvolt_per_K": {"300 K": [-477, -281, -109, -31], "600 K": [-517, -371, -186, -60], "900 K": [-188, -364, -237, -84]}, "seebeck_coefficient_with_scattering_by_density_of_states_microvolt_per_K": {"300 K": [-443, -250, -77, -2], "600 K": [-443, -322, -134, -7], "900 K": [-168, -307, -174, -22]}, "seebeck_coefficient_by_axis_microvolt_per_K": {"a": {"300 K": [-475, -280, -113, -33], "600 K": [-505, -376, -192, -63], "900 K": [-146, -358, -244, -89]}, "c": {"300 K": [-480, -283, -104, -28], "600 K": [-538, -364, -176, -52], "900 K": [-281, -375, -226, -74]}}, "conductivity_over_relaxation_time_1e18_per_ohm_m_s": {"300 K": [0.073, 0.72, 6.8, 56], "600 K": [0.074, 0.68, 6.6, 53], "900 K": [0.36, 0.74, 6.2, 48]}, "conductivity_over_relaxation_time_by_axis_1e18_per_ohm_m_s": {"a": {"300 K": [0.067, 0.66, 6.2, 58], "600 K": [0.07, 0.63, 6.2, 54], "900 K": [0.37, 0.72, 6.0, 50]}, "c": {"300 K": [0.084, 0.84, 7.9, 54], "600 K": [0.082, 0.77, 7.3, 51], "900 K": [0.34, 0.78, 6.6, 46]}}, "undoped_seebeck_coefficient_microvolt_per_K": {"300 K": 30, "600 K": -99, "900 K": -134}, "undoped_seebeck_coefficient_with_scattering_by_density_of_states_microvolt_per_K": {"300 K": 570, "600 K": 45, "900 K": -125}, "undoped_seebeck_coefficient_by_axis_microvolt_per_K": {"a": {"300 K": 252, "600 K": 5, "900 K": -87}, "c": {"300 K": -735, "600 K": -371, "900 K": -240}}, "undoped_conductivity_over_relaxation_time_1e18_per_ohm_m_s": {"300 K": 3.8e-05, "600 K": 0.027, "900 K": 0.34}, "undoped_conductivity_over_relaxation_time_by_axis_1e18_per_ohm_m_s": {"a": {"300 K": 4.4e-05, "600 K": 0.029, "900 K": 0.36}, "c": {"300 K": 2.6e-05, "600 K": 0.022, "900 K": 0.32}}, "undoped_carriers_of_each_sign_per_cm3": {"300 K": 240000000000000.0, "600 K": 2.3e+17, "900 K": 3.5e+18}, "fermi_level_above_the_conduction_band_bottom_eV": {"300 K": [-0.08, -0.02, 0.07, 0.34], "600 K": [-0.22, -0.1, 0.05, 0.32], "900 K": [-0.27, -0.19, 0.0, 0.3]}, "conductivity_mass_in_electron_masses": {"300 K": [0.39, 0.39, 0.42, 0.5], "600 K": [0.41, 0.42, 0.43, 0.53], "900 K": [0.45, 0.45, 0.46, 0.58]}, "seebeck_mass_in_electron_masses": {"300 K": [0.88, 0.88, 0.86, 1.0], "600 K": [0.9, 0.9, 0.92, 1.0], "900 K": [0.94, 0.94, 0.95, 0.98]}, "highest_power_factor_over_relaxation_time_1e10_W_per_m_K2_s": {"300 K": 8.2, "600 K": 26, "900 K": 44}, "doping_at_that_power_factor_per_cm3": {"300 K": 6e+19, "600 K": 3e+20, "900 K": 4e+20}, "seebeck_coefficient_at_that_power_factor_microvolt_per_K": {"300 K": -146, "600 K": -120, "900 K": -144}, "gap_of_these_bands_eV": 0.56}, "ground_state": {"method": "r²SCAN+rVV10", "program": "dft", "energy_above_hull_meV_per_atom": 0, "magnetic_order": "none"}, "notes_on_the_results": {"notes": ["The undoped crystal's own electrons and holes change the coefficient by 10 μV/K or more up to 10¹⁸ per cm³ at 600 K and up to 10¹⁹ at 900 K, and the second set's often at heavier doping and lower temperature too. Those values hang on the gap, and on giving electrons and holes the same relaxation time. r²SCAN usually makes a gap too narrow. HSE06 gives these bands a gap of 0.81 eV.", "The bands have a gap of 0.56 eV, against a gap of 0.67 eV without spin–orbit coupling.", "Within 0.3 eV of their bottom, the conduction bands have minima at a point near k = (0.62, −0.25, 0.33) (6 valleys), at a point near k = (0.67, −0.33, 0.33) (2 valleys, 0.11 eV higher), at Γ (one valley, 0.11 eV higher) and at Γ (one valley, 0.27 eV higher). Here k is in the reciprocal axes of the conventional cell. Valleys with a barrier of under 15 meV between them count as one.", "The undoped values hang on the gap, and the coefficient above all on the assumption that electrons and holes have the same relaxation time. At 600 K the two sets disagree even in its sign, so the bands alone don't settle it. At 300 K they hold only for a perfect crystal, since a real one's defects can outnumber so few carriers. At 300 K the coefficient can be tens of μV/K off, since the sums count no state over 18 kT from the Fermi level."]}, "run_times": {"this_property": ["r²SCAN single point, 2 runs (10 atoms): 6 s (4×4×4 k-mesh) and 7 s (150 k-points) on 4 vCPUs (AMD EPYC).", "r²SCAN single point with band energies (10 atoms, 81 k-points, bands at 66 k-points): 9 s on 16 vCPUs (Intel Xeon).", "r²SCAN single point with band energies, 3 runs (10 atoms, 81 k-points): from 17 s (bands at 21 k-points) to 24 s (bands at 33 k-points) on 4 vCPUs (Intel Xeon), summing to 61 s.", "r²SCAN+SOC single point with band energies, 4 runs (10 atoms, 4×4×4 k-mesh): from 50 s (bands at 24 k-points) to 4.1 min (bands at 117 k-points) on 16 vCPUs, summing to 7.2 min.", "BoltzTraP2, band interpolation and Boltzmann transport (10 atoms, 7 bands, 239 irreducible k-points): 7 s on 4 vCPUs (Intel Xeon).", "BoltzTraP2, band interpolation and search for valleys (10 atoms, 7 bands, 239 irreducible k-points): 5 s on 4 vCPUs (Intel Xeon).", "Together these used 2.0 vCPU-hours."]}}